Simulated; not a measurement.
{"formula": "BaSnSi3O9", "space_group": "P-6c2", "property": "dielectric response", "method": {"name": "r²SCAN perturbation theory, at 0 K", "program": "dft", "known_error": "In our tests against measurements, in r²SCAN, electronic permittivities of main-group and closed-shell compounds were typically 4% too high (65 crystals), and static ones under 20 were 4% off (85, mostly measured at room temperature)."}, "notes": ["The indices and the reflectance, at normal incidence, hold well below the gap and above the vibrations, and the polarisability is by Clausius and Mossotti's relation. A single permittivity is a mean over directions, and the single index and the reflectance follow from the mean electronic permittivity. The principal indices are listed lowest first, and the birefringence is their spread.", "Tensors have x along a and y in the plane of a and b, and a Born tensor is that of the atom at its site's listed position, with a row for each direction of the field. An element's sites are numbered in the structure's order.", "The listed frequencies are harmonic, at Γ and transverse, with each degenerate set given once. Stability away from Γ wasn't calculated.", "The static permittivity is for a cell that keeps its shape, so it leaves out any part from a piezoelectric strain.", "The values leave out spin–orbit coupling.", "The remaining notes are on the crystal's structure and ground state.", "The gap in r²SCAN is typically 20 to 30% too narrow, by our tests."], "structure": {"cell": {"a": 6.753, "c": 9.888}, "sites": [["Ba", "2a", 0, 0, 0], ["Sn", "2c", "1/3", "2/3", 0], ["Si", "6k", 0.4479, 0.0503, 0.25], ["O", "6k", 0.4174, 0.2774, 0.25], ["O", "12l", 0.0873, 0.41, 0.1144]], "relaxed_in": "r²SCAN", "starting_structure": "a measured one from the Crystallography Open Database"}, "values": {"static_permittivity": 7.51, "electronic_permittivity": 2.75, "ionic_permittivity": 4.76, "refractive_index": 1.66, "principal_refractive_indices": [1.645, 1.665, 1.665], "birefringence": 0.02, "reflectance_below_the_gap": 0.061, "electronic_polarisability_Å3_per_formula_unit": 17.2, "static_permittivity_tensor": [[7.2, 0, 0], [0, 7.2, 0], [0, 0, 8.11]], "electronic_permittivity_tensor": [[2.77, 0, 0], [0, 2.77, 0], [0, 0, 2.71]], "born_charges_e": [{"site": "Ba", "mean": 2.71, "tensor": [[2.93, 0, 0], [0, 2.93, 0], [0, 0, 2.27]]}, {"site": "Sn", "mean": 4.07, "tensor": [[3.93, 0, 0], [0, 3.93, 0], [0, 0, 4.35]]}, {"site": "Si", "mean": 3.25, "tensor": [[2.9, 0.08, 0], [0.37, 3.61, 0], [0, 0, 3.25]]}, {"site": "O1", "mean": -1.79, "tensor": [[-1.44, 0.39, 0], [0.3, -2.8, 0], [0, 0, -1.12]]}, {"site": "O2", "mean": -1.86, "tensor": [[-1.66, -0.15, 0.65], [-0.22, -1.76, 0.24], [0.63, 0.16, -2.17]]}], "infrared_active_frequencies_cm-1": [63, 112, 151, 155, 227, 249, 288, 321, 390, 392, 397, 441, 467, 555, 750, 755, 924, 957, 973, 1025, 1028], "permittivity_that_each_adds": [0.79, 1.29, 0.02, 0.08, 0.25, 0.71, 0.02, 0.14, 0.19, 0.01, 0.0, 0.43, 0.02, 0.02, 0.1, 0.1, 0.1, 0.08, 0.25, 0.02, 0.12], "other_optical_frequencies_cm-1": [67, 76, 118, 138, 184, 185, 192, 203, 226, 248, 260, 263, 317, 334, 383, 396, 425, 502, 508, 526, 531, 565, 567, 577, 631, 635, 953, 968, 972, 994, 1020, 1045, 1124], "highest_polar_longitudinal_frequency_cm-1": 1106}, "measured": ["Measured: refractive index 1.674 (pabstite, at 589 nm, along c).", "Measured: refractive index 1.685 (pabstite, at 589 nm, in the basal plane)."], "ground_state": {"method": "r²SCAN", "program": "dft", "energy_above_hull_meV_per_atom": 0, "magnetic_order": "none"}, "notes_on_the_results": {"notes": ["Of the 4.76 that the ions add to the mean permittivity, 1.29 comes from the vibration at 112 cm⁻¹ (kinetic energy 70% Ba and 14% O), 0.79 from that at 63 cm⁻¹ (71% Ba, 14% Sn and 11% O) and 0.71 from that at 249 cm⁻¹ (51% Sn and 45% O). The polar vibrations' mean frequency, weighted by what each adds and taken over inverse squares, is 121 cm⁻¹.", "The lowest optical vibration's kinetic energy is 71% Ba, 14% Sn and 11% O, and the highest one's 62% O and 38% Si."]}, "run_times": {"this_property": ["r²SCAN DFPT Γ-point phonons, permittivity and Born charges with their ground state (28 atoms, 48 k-points): 6.5 min on 16 vCPUs (AMD EPYC)."]}}